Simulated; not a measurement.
{"formula": "Sc5HfAl4", "space_group": "P4/mmm", "property": "plasma frequency and Fermi velocity", "method": {"name": "r²SCAN", "program": "The DFT code and BoltzTraP2 26.3.1", "known_error": "In our tests on 28 metals, its plasma frequencies missed the measured ones by 13% in the median and were mostly too high, most of all in the magnets Fe and FeSn, at 1.7 and 2.6 times the measured."}, "notes": ["BoltzTraP2 interpolated the bands from 288 irreducible k-points. The sums over the Fermi surface are at 300 K, without spin–orbit coupling. The plasma frequency is Drude's, unscreened. All electrons are taken to have one mean free path λ, which isn't calculated. Correlations that make electrons heavier are left out."], "structure": {"cell": {"a": 3.335, "c": 18.008}, "sites": [["Sc", "1a", 0, 0, 0], ["Sc", "2g", 0, 0, 0.1912], ["Sc", "2g", 0, 0, 0.3847], ["Hf", "1d", 0.5, 0.5, 0.5], ["Al", "2h", 0.5, 0.5, 0.0955], ["Al", "2h", 0.5, 0.5, 0.2877]], "relaxed_in": "r²SCAN", "starting_structure": "a calculated one from the Alexandria database"}, "values": {"plasma_frequency_eV": 3.11, "rms_fermi_velocity_1e5_m_per_s": 3.45, "resistivity_times_mean_free_path_1e-16_ohm_m2": 20.0, "lowest_plasma_frequency_eV": 1.54, "highest_plasma_frequency_eV": 3.65, "resistivity_times_mean_free_path_along_best_axis_1e-16_ohm_m2": 15.0, "resistivity_times_mean_free_path_along_worst_axis_1e-16_ohm_m2": 59.3}, "ground_state": {"method": "r²SCAN", "program": "dft", "energy_above_hull_meV_per_atom": 49, "magnetic_order": "none"}, "notes_on_the_results": {"notes": ["The plasma frequency is 3.65 eV in the ab plane and 1.54 along c, with a root mean square of 3.11. On their own k-mesh, these sums have 0.62 states per eV and atom at the Fermi level.", "The resistivity times λ is 15.0 × 10⁻¹⁶ Ω m² in the ab plane and 59.3 along c, with a harmonic mean of 20.0."]}, "run_times": {"this_property": ["r²SCAN single point with band energies (10 atoms, 288 k-points, bands at 56 k-points): 19 s on 4 vCPUs (AMD EPYC).", "r²SCAN single point with band energies, 4 runs (10 atoms, 288 k-points): from 9 s (bands at 126 k-points) to 19 s (bands at 320 k-points) on 16 vCPUs (AMD EPYC), summing to 53 s.", "BoltzTraP2, band interpolation and Boltzmann transport, 3 runs (10 atoms, 7 bands): from 3 s (56 irreducible k-points) to 4 s (288 irreducible k-points) on 4 vCPUs (AMD EPYC), summing to 10 s.", "Together these used 16 vCPU-minutes."]}}